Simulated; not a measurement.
{"formula": "La4GeSb2Se", "space_group": "P2/m", "property": "orbital make-up of the electronic states", "method": {"name": "r²SCAN+rVV10, with Löwdin's projections of the states", "program": "our DFT code", "known_error": "In our tests on 61 crystals, our DFT code and VASP agreed within 0.05 eV on a centre and 1 point on a share nine times in ten, but another choice of orbitals often changes a share by 10 to 60% of itself, and typically moves a centre by 0.1 eV, or by 0.3 for an early metal's d and 0.7 for a metal's p."}, "notes": ["Our DFT code projects the states on free atoms' orbitals, made orthogonal by Löwdin's method, and our own script averages over energy, so counts and shares are approximate.", "A shell's centre is the mean energy of the middle 80% of its filled states, over all its element's atoms, and its marks are the means around their 10% and 90% points. Its count includes its share of the bonds, so a formally empty shell has one too.", "Energies are from the Fermi level, and states are counted down to −12 eV, or −17 for La 5d, Ge 4s, Ge 4p, Sb 5s, Sb 5p and Se 4p. A shell may have gaps between its marks, so its centre is a mean and needn't be a level. Weight in a distant band can pull a mark far out, and the centre too.", "Densities of states are of both spins, and are converged to about 5%, except beside narrow peaks and in dips. Those at the Fermi level are averaged over about 0.1 eV, so beside a steep edge they take in its tail.", "The rest of the states lies in shells that aren't named, such as most elements' outer s, or in no orbital, as between the atoms. Most metals' empty p shells aren't projected on, so their neighbours' counts and shares take in part of that weight.", "The d shell of La is wide enough to take in part of the neighbours' states, so its weight in the filled states and at the Fermi level can be too high.", "The f shell of La is empty in the free atom, so its count is mixed in from other states, and its weight in the filled states and at the Fermi level depends much on the projection.", "These states are calculated without spin–orbit coupling, which would split Sb 5p and Se 4p."], "values": {"filled_shells": {"La 5d": {"electrons_per_atom": 2.0, "centre_eV": null, "lower_mark_eV": null, "upper_mark_eV": -0.6}, "La 4f": {"electrons_per_atom": 0.1, "centre_eV": -1.37, "lower_mark_eV": -4.3, "upper_mark_eV": -0.4}, "Ge 4s": {"electrons_per_atom": 1.4, "centre_eV": -7.21, "lower_mark_eV": -7.3, "upper_mark_eV": -6.8}, "Ge 4p": {"electrons_per_atom": 3.1, "centre_eV": -0.94, "lower_mark_eV": -2.4, "upper_mark_eV": -0.4}, "Sb 5s": {"electrons_per_atom": 1.5, "centre_eV": -8.6, "lower_mark_eV": -8.8, "upper_mark_eV": -8.2}, "Sb 5p": {"electrons_per_atom": 3.7, "centre_eV": -1.78, "lower_mark_eV": -2.7, "upper_mark_eV": -0.9}, "Se 4p": {"electrons_per_atom": 4.6, "centre_eV": -3.67, "lower_mark_eV": -4.0, "upper_mark_eV": -2.7}}, "states_at_the_fermi_level_per_eV_per_atom": 0.12, "mean_states_per_eV_per_atom_in_ranges_from_the_fermi_level": {"−1.5 to 0 eV": 0.75, "−0.3 to 0 eV": 0.19, "0 to 0.3 eV": 0.15, "0 to 1.5 eV": 0.41}, "shares_at_the_fermi_level_percent": {"La 5d": 46, "Ge 4p": 23, "Sb 5p": 17, "La 4f": 10, "Se 4p": 1, "the rest": 3}, "states_at_the_fermi_level_per_eV_per_atom_of_its_element": {"La 5d": 0.11, "La 4f": 0.024, "Ge 4s": 0.001, "Ge 4p": 0.22, "Sb 5s": 0.0, "Sb 5p": 0.085, "Se 4p": 0.01}}, "structure": {"cell": {"a": 7.77, "b": 4.494, "c": 7.799, "beta": 109.35}, "sites": [["La", "2m", 0.2469, 0, 0.7604], ["La", "2n", 0.2421, 0.5, 0.2369], ["Ge", "1a", 0, 0, 0], ["Sb", "1f", 0, 0.5, 0.5], ["Sb", "1g", 0.5, 0, 0.5], ["Se", "1e", 0.5, 0.5, 0]], "relaxed_in": "r²SCAN+rVV10", "starting_structure": "a calculated one from the Alexandria database"}, "ground_state": {"method": "r²SCAN+rVV10", "program": "our DFT code", "energy_above_hull_meV_per_atom": 19, "magnetic_order": "none"}, "notes_on_the_results": {"notes": ["Part of La 5d lies far down, among the s bands, which pull its lower mark down to −7.0 eV, and can pull its centre too, which comes out at −2.15 eV, so neither is given as a value.", "Within 1.5 eV of the Fermi level the density of states, per eV and atom and averaged over about 0.1 eV, is highest (1.18) at −1.30 eV. It stays above half of that from −2.58 to −0.43 eV, which reaches beyond those 1.5 eV. Within 1.5 eV of the Fermi level it is lowest (0.11) at +0.05 eV."]}, "run_times": {"this_property": ["Our DFT code, r²SCAN+rVV10 single point with density of states (8 atoms, 200 k-points, 1,215-point k-mesh for the density of states): 42 s on 16 vCPUs (AMD EPYC)."]}}